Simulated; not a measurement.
{"formula": "Cu12Sb4S13", "space_group": "I-43m", "property": "relaxed structure and ground state", "method": {"name": "MS2", "program": "VASP 6.6.1", "in_general": "The crystal is relaxed with density functional theory in VASP, a plane-wave PAW code, using MS2, a meta-GGA functional, with spin. DFT starts from a learned potential's guess (PET-MAD or PET-OMat) where that lies near the starting structure, and from the starting structure too where the guess goes far. A few collinear magnetic orders are tried wherever a moment survives, and the relaxation keeps the starting symmetry unless such an order lowers it. All this is at 0 K, for perfectly ordered crystals, without zero-point energy, spin–orbit coupling, a Hubbard U or long-range dispersion forces. VASP gives the energies, forces and stresses, and our own optimiser moves the atoms and the cell, with the stress corrected for the finite cutoff. In our tests, runs on one structure settled in states up to 0.17 eV per atom apart, and volumes were up to 8% too small.", "caveats": ["The ground state's runs didn't search the filling of the open d or f shell, so a state of lower energy, perhaps with a gap, may have been missed.", "In our tests on magnetic metals, MS2's runs in VASP on one structure settled in states up to 0.17 eV per atom apart."]}, "structure": {"cell": {"a": 10.269}, "sites": [["Cu", "12d", 0.25, 0.5, 0], ["Cu", "12e", 0.2214, 0, 0], ["Sb", "8c", 0.2249, 0.2249, 0.2249], ["S", "2a", 0, 0, 0], ["S", "24g", 0.117, 0.117, 0.6356]], "relaxed_in": "MS2", "starting_structure": "a measured one from the Crystallography Open Database", "before_relaxation": {"space_group": "I-43m", "cell": {"a": 10.329}, "sites": [["Cu", "12d", 0.25, 0.5, 0], ["Cu", "12e", 0.2178, 0, 0], ["Sb", "8c", 0.2313, 0.2313, 0.2313], ["S", "2a", 0, 0, 0], ["S", "24g", 0.116, 0.116, 0.6369]]}}, "values": {"volume_Å3_per_atom": 18.67, "density_g_per_cm3": 5.11, "formation_energy_eV_per_atom": -0.159, "band_gap_eV": 0.0, "magnetic_order": "ferromagnetic", "net_spin_moment_μB_per_formula_unit": 1.99, "largest_atomic_spin_moment_μB": 0.16}, "measured": ["Measured at 295 K: a = 10.329 Å (Pfitzner et al., Acta Crystallographica B, 1997; COD 2101864). The relaxed volume is 1.7% smaller. In the measured cell, the relaxed fractional coordinates put every atom within 0.12 Å of its measured place."], "notes_on_the_results": {"notes": ["Relaxed Cu₁₂Sb₄S₁₃: space group I-43m, 29 atoms in the primitive cell, 18.67 Å³ per atom, 5.11 g/cm³", "Neighbours: Cu1 has 4 S at 2.29 Å [CuS₄ tetrahedron]. Cu2 has 3 S (2 at 2.25 and 1 at 2.27 Å) [distorted CuS₃ trigonal plane]. Sb has 3 S at 2.47 Å [SbS₃ trigonal pyramid]. S1 has 6 Cu at 2.27 Å. S2 has 3 Cu (1 at 2.25 and 2 at 2.29 Å) and 1 Sb at 2.47 Å. The shortest Cu–Cu distance is 3.21 Å and Cu–Sb 3.27 Å.", "Formation energy: −0.159 eV per atom, from fcc Cu (space group Fm-3m), rhombohedral Sb (space group R-3m) and orthorhombic S₈ (space group Fddd).", "Magnetism: ferromagnetic, with a net moment of 1.99 μB per formula unit (μ₀M = 0.043 T). The moments within atomic spheres, whose radii are about 0.4 of each atom's shortest bond and so grow with it, are Cu1 0.16, Cu2 0.04, S2 0.04 μB. DFT often gives a metal weak moments that the real one lacks, so these may not be real.", "This is the lowest state found from 13 collinear starts. On the structure relaxed from parallel spins, rougher runs with fewer k-points give the states these energies in meV per magnetic atom: parallel, 0; no moments, +6.9. With the full k-points, and relaxed only where that promised a gain, the best other state lies 7.7 meV per magnetic atom higher. The atoms that count as magnetic here are half of the Cu.", "The Cu ions lie on a symmetry axis with their d level partly filled. Uniform strains that split it led to no clearly lower state, but no run started from a Jahn–Teller distortion that alternates from ion to ion. So MS2 could have missed a gap that needs such a distortion, or an order of the orbitals or charges.", "Band gap (MS2): none, so it is a metal. Its Fermi level lies about 0.2 eV below a gap of about 1.0 eV, with 2 holes between them for every 29 atoms. The density of states at the Fermi level, averaged over about 0.1 eV, is 0.57 per eV per atom. Its spin polarisation is 74%, in favour of the minority spin. It is on the verge of being a half-metal, and isn't counted as one: the majority spin has a gap of 1.23 eV, with the Fermi level within 0.05 eV of its lower edge."]}, "run_times": {"this_calculation": ["VASP, MS2 single point, 17 runs: from 8.5 min (29 atoms, 3×3×3 k-mesh, spin-polarised, light settings) to 72 min (58 atoms, 32 k-points, spin-polarised, light settings) on 16 vCPUs, summing to 6.0 h.", "VASP, MS2 single point (29 atoms, 4×4×4 k-mesh, light settings): 44 min on 4 vCPUs (AMD EPYC).", "The learned potential PET-OMat, finite-difference Hessian to precondition DFT's relaxation (29 atoms): 8 s on 4 vCPUs (Intel Xeon).", "VASP, MS2 relaxation (29 atoms, 32 k-points, spin-polarised, 4 steps): 49 min on 16 vCPUs (AMD EPYC).", "VASP, MS2 single point with band energies (29 atoms, 5×5×5 k-mesh, bands at 29 k-points, spin-polarised): 58 min on 16 vCPUs (Intel Xeon).", "Together these used 127 vCPU-hours."]}}